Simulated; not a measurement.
{"material": "amorphous SiO₂/largely crystalline HfO₂ with an oxide layer of 50% Gd and 50% Sm, at 3.6×10¹⁴ cations/cm²", "family": "thinner and thicker dipole layers between amorphous silica and largely crystalline hafnia", "design": {"dopant": "Sm", "codopant": "Gd", "share": 50, "cations": 4}, "added_cations_1e14_per_cm2": {"Gd": 1.81, "Sm": 1.81}, "method": "Learned potentials made this structure. NEP89 quenched the two films, and PET-MAD relaxed them, and then, with every mass set to 25 u, melted the middle of the stack at 5000 K, held it at 3200 K for 4.5 ps, cooled it to 1400 K in 9 ps and then to 100 K, and relaxed it. r²SCAN in VASP at 420 eV (PAW, Γ point, dipole correction) then relaxed it for up to 12 steps, towards 0.12 eV/Å. Atoms tagged 0 stayed where the potentials put them, and those tagged 2 moved as one body. A threshold shift is the vacuum step of a blank, which is the same stack with a layer of HfO₂, less this stack's. The learned potential is poor for open 4f shells, so it melted Y in place of Gd, and only the DFT relaxation tells the two apart. There Gd is trivalent, with its 4f electrons held in the core, so their levels are left out of the gap. The learned potential is poor for open 4f shells, so it melted Y in place of Sm, and only the DFT relaxation tells the two apart. There Sm is trivalent, with its 4f electrons held in the core, so their levels are left out of the gap. Our DFT code has no PAW file of Eu, Gd or Yb with 4f in the core, so VASP calculated these cells. The undoped ones are our DFT code's. The blank's layer has as many cations as this one. What HSE06 adds to the blank is taken from a blank with eight. No cell was tested for whether bonds still join the silica to the hafnia.", "check_against_measurements": "At this dose the method failed its check. With La, Al and Y, mean shifts from the blank were 0.165 V off, where predicting no shift gives 0.166, though the three came out in the measured order. From the stack with no layer, which wasn't the check's zero, they were 0.05 V off. The measured values were interpolated or scaled from other doses, and the other elements and quantities are unchecked at this one. Measured with Gd alone, in other stacks: about −0.35 V from a cap of unknown dose, though +0.11 V without the gate's silicon overlayer (Caraveo-Frescas et al., Applied Physics Letters, 2012). No measured shift was compared for Sm.", "limits": "There is no silicon channel, gate metal or fixed charge, and the layer was put at the interface by hand. The potentials have no explicit long-range electrostatics. PET-MAD's energies favour large dipoles more than r²SCAN's do, so it probably exaggerates differences between layers. The slab's free faces can set its gap. The melt's height is fixed by an assumed volume for each oxide, which the added thickness mostly repeats.", "note": "This is one small glass. Its step scatters from glass to glass by 0.6 to 1.2 V, depending on the layer, so only the mean of many is a prediction. A state's shares are of its weight inside VASP's PAW spheres, and another division would give other shares.", "caution": "Some of these results are doubtful; see the notes after them.", "zero_of_the_shifts": "The blank only adds HfO₂ to HfO₂, which should shift nothing, yet its vacuum step lies 0.21 ± 0.05 V from that of the stack with no layer, for an unknown cause. So the zero of these shifts is unsure by about that much, and those from the blank were mostly more negative than the measured ones.", "threshold_shift_of_all_cells_V": {"mean": -0.301, "standard_error": 0.076, "cells": 128, "mean_from_the_stack_with_no_layer": -0.088}, "r2SCAN": {"vacuum_step_hafnia_less_silica_eV": -1.938, "slab_gap_eV": 3.73, "highest_filled_state_shares": {"O": 0.92, "Si": 0.0, "Hf": 0.04, "Sm": 0.02, "Gd": 0.02}, "lowest_empty_state_shares": {"O": 0.14, "Si": 0.0, "Hf": 0.84, "Sm": 0.01, "Gd": 0.0}, "threshold_shift_V": 0.765, "largest_force_left_eV_per_angstrom": 0.162, "dopants": {"Gd": {"effective_coordination_number": 4.86, "oxygen_bond_angstrom": 2.251, "share_of_its_oxygens_on_Si": 0.7, "share_of_its_oxygens_on_Hf": 0.4}, "Sm": {"effective_coordination_number": 4.0, "oxygen_bond_angstrom": 2.274, "share_of_its_oxygens_on_Si": 0.56, "share_of_its_oxygens_on_Hf": 0.56}}, "Si_O_Si_bridges": 41, "oxygens_on_one_Si": 14, "O_O_bonds": 0}, "structure_from_the_learned_potentials": {"cell_angstrom": [10.5, 10.5, 28.0], "elements": "O Si O Si O O O Si O O Si Si O O Si Si O Si O Si O O O O O O Si O O Si Si O Si O O O O O O O O O Si O Si Si Si Si O O O O O O O O Si Si O O O O Si Si O O Si O O O O Si O O Hf O Hf O O O O O O O Hf Hf O Hf O O O O O O O O O O O Hf O Hf O O O Hf Hf O Hf O Hf O O O O Hf O O O O O Hf Hf Hf O Hf O Hf O O O O O Hf Hf O Hf Hf Hf O Hf O Hf O O O O Sm O Gd Sm O O Gd", "tags": "1001101011100111000101100011100111001000000110010111100010001011001111101211211111111112221221112222222121112221222121212221111122212112222111221111111111", "positions_angstrom": [[7.43, 3.044, 11.808], [8.084, 5.656, 6.688], [2.458, 1.23, 7.884], [0.861, 1.428, 12.004], [4.033, 6.305, 10.072], [4.621, 7.228, 5.593], [2.586, 3.165, 9.893], [8.967, 0.831, 7.272], [3.548, 7.313, 12.688], [6.028, 7.995, 10.475], [3.079, 3.399, 11.42], [7.81, 8.662, 6.889], [7.625, 8.585, 8.523], [8.344, 6.683, 10.641], [3.064, 6.505, 11.38], [6.603, 9.211, 9.602], [8.011, 5.58, 8.316], [2.859, 3.557, 5.855], [8.404, 7.239, 6.361], [7.021, 7.12, 11.463], [5.014, 1.647, 7.331], [7.687, 8.318, 12.392], [9.31, 4.56, 12.999], [6.356, 9.006, 6.258], [0.539, 3.223, 8.053], [4.599, 8.04, 8.056], [6.029, 2.278, 11.484], [9.302, 4.311, 10.326], [10.353, 10.429, 16.853], [5.016, 5.669, 6.007], [3.93, 6.607, 8.483], [5.877, 1.039, 12.536], [1.218, 7.386, 9.292], [2.874, 4.952, 11.933], [9.648, 1.973, 6.324], [4.716, 5.544, 7.585], [1.101, 0.751, 10.519], [10.43, 6.488, 9.04], [6.643, 5.344, 5.923], [5.637, 10.237, 8.846], [2.336, 6.854, 8.24], [2.965, 3.714, 7.466], [6.07, 1.26, 8.478], [4.671, 3.206, 11.711], [7.528, 6.781, 15.476], [10.417, 3.417, 6.534], [4.815, 8.59, 6.527], [8.336, 9.699, 11.795], [9.85, 0.458, 8.567], [7.381, 10.232, 10.609], [9.749, 9.536, 10.995], [2.127, 2.419, 12.273], [1.679, 7.141, 10.839], [3.967, 4.629, 5.26], [7.546, 1.38, 7.83], [0.984, 8.976, 9.132], [4.104, 2.238, 15.25], [3.644, 0.997, 6.742], [3.87, 9.921, 6.312], [9.304, 4.615, 6.303], [8.426, 0.085, 13.14], [1.226, 3.705, 5.551], [9.053, 5.734, 9.568], [8.989, 3.577, 11.773], [8.76, 9.914, 6.484], [3.258, 1.998, 5.495], [0.126, 10.19, 9.767], [3.617, 10.266, 17.372], [5.967, 2.077, 9.863], [6.263, 5.932, 12.151], [1.544, 9.006, 15.249], [2.073, 2.758, 8.419], [5.243, 5.436, 18.404], [3.375, 9.241, 20.918], [10.427, 1.305, 18.52], [8.442, 5.411, 18.729], [1.623, 8.127, 21.204], [3.398, 7.742, 17.001], [7.994, 10.12, 15.628], [10.448, 5.234, 17.178], [0.909, 0.235, 13.122], [2.363, 5.105, 18.118], [1.439, 4.621, 15.074], [9.976, 2.266, 11.907], [3.253, 1.416, 18.545], [1.627, 9.081, 17.307], [5.077, 2.186, 19.043], [10.374, 0.214, 22.306], [8.622, 4.312, 22.733], [5.121, 4.311, 22.74], [7.249, 2.697, 17.064], [8.625, 1.506, 22.682], [1.626, 9.566, 22.73], [6.462, 10.17, 17.784], [7.134, 7.654, 16.91], [4.261, 3.699, 14.637], [10.373, 9.242, 20.917], [8.622, 9.564, 22.732], [5.123, 6.754, 22.683], [3.375, 5.461, 22.309], [10.37, 1.464, 20.722], [3.375, 0.211, 22.309], [1.62, 6.756, 22.675], [3.272, 1.092, 14.484], [1.619, 1.507, 22.679], [8.541, 9.345, 17.442], [1.579, 3.871, 16.825], [8.146, 5.289, 15.86], [6.874, 0.212, 22.309], [3.376, 3.992, 20.918], [8.622, 2.876, 21.207], [1.603, 7.712, 18.993], [6.869, 3.993, 20.919], [3.375, 1.465, 20.727], [5.124, 9.562, 22.736], [10.236, 6.637, 18.596], [6.868, 6.715, 20.727], [5.603, 1.581, 15.442], [6.871, 9.243, 20.917], [1.624, 2.61, 18.987], [10.373, 6.714, 20.722], [8.622, 8.127, 21.206], [6.872, 5.461, 22.311], [6.507, 0.279, 14.328], [6.075, 6.643, 14.874], [6.781, 6.565, 18.697], [8.58, 7.934, 19.098], [5.058, 8.993, 16.915], [1.626, 4.314, 22.732], [3.374, 6.715, 20.725], [5.127, 1.505, 22.685], [3.209, 2.464, 16.726], [8.625, 6.753, 22.676], [8.723, 3.924, 17.377], [3.55, 6.512, 18.607], [10.374, 3.99, 20.917], [5.123, 8.125, 21.208], [1.625, 2.876, 21.205], [10.374, 5.462, 22.306], [10.343, 2.683, 16.968], [6.94, 1.492, 18.556], [5.138, 9.4, 14.91], [5.122, 2.874, 21.209], [6.872, 1.467, 20.725], [8.691, 0.243, 18.819], [10.255, 8.027, 17.191], [1.571, 0.078, 18.729], [2.956, 9.672, 13.818], [8.85, 7.507, 14.815], [4.794, 5.498, 13.618], [10.106, 5.585, 14.617], [8.734, 2.716, 19.116], [5.206, 7.99, 18.999], [9.98, 9.805, 14.637]]}, "structure_after_r2SCAN": {"cell_angstrom": [10.5, 10.5, 28.0], "elements": "O Si O Si O O O Si O O Si Si O O Si Si O Si O Si O O O O O O Si O O Si Si O Si O O O O O O O O O Si O Si Si Si Si O O O O O O O O Si Si O O O O Si Si O O Si O O O O Si O O Hf O Hf O O O O O O O Hf Hf O Hf O O O O O O O O O O O Hf O Hf O O O Hf Hf O Hf O Hf O O O O Hf O O O O O Hf Hf Hf O Hf O Hf O O O O O Hf Hf O Hf Hf Hf O Hf O Hf O O O O Sm O Gd Sm O O Gd", "tags": "1001101011100111000101100011100111001000000110010111100010001011001111101211211111111112221221112222222121112221222121212221111122212112222111221111111111", "positions_angstrom": [[7.494, 3.12, 11.805], [8.084, 5.656, 6.688], [2.458, 1.23, 7.884], [0.934, 1.503, 11.902], [4.075, 6.329, 10.065], [4.621, 7.228, 5.593], [2.596, 3.224, 9.875], [8.967, 0.831, 7.272], [3.591, 7.449, 12.618], [6.043, 8.059, 10.521], [3.133, 3.483, 11.389], [7.81, 8.662, 6.889], [7.625, 8.585, 8.523], [8.342, 6.71, 10.635], [3.113, 6.557, 11.362], [6.631, 9.24, 9.608], [8.011, 5.58, 8.316], [2.859, 3.557, 5.855], [8.404, 7.239, 6.361], [7.055, 7.186, 11.49], [5.014, 1.647, 7.331], [7.764, 8.382, 12.388], [9.507, 4.556, 12.979], [6.356, 9.006, 6.258], [0.539, 3.223, 8.053], [4.599, 8.04, 8.056], [6.089, 2.353, 11.471], [9.337, 4.348, 10.307], [10.694, 10.685, 16.798], [5.016, 5.669, 6.007], [3.93, 6.607, 8.483], [5.973, 1.125, 12.56], [1.218, 7.388, 9.286], [2.916, 5.02, 11.933], [9.648, 1.973, 6.324], [4.716, 5.544, 7.585], [1.168, 0.812, 10.427], [10.43, 6.488, 9.04], [6.643, 5.344, 5.923], [5.637, 10.237, 8.846], [2.336, 6.854, 8.24], [2.965, 3.714, 7.466], [6.07, 1.26, 8.478], [4.701, 3.216, 11.637], [7.844, 7.024, 15.408], [10.417, 3.417, 6.534], [4.815, 8.59, 6.527], [8.413, 9.75, 11.774], [9.85, 0.458, 8.567], [7.444, 10.262, 10.59], [9.832, 9.58, 11.001], [2.162, 2.511, 12.237], [1.699, 7.141, 10.826], [3.967, 4.629, 5.26], [7.546, 1.38, 7.83], [0.984, 8.976, 9.132], [4.42, 2.476, 15.226], [3.644, 0.997, 6.742], [3.87, 9.921, 6.312], [9.304, 4.615, 6.303], [8.566, 0.17, 13.09], [1.226, 3.705, 5.551], [9.05, 5.761, 9.56], [9.061, 3.613, 11.751], [8.76, 9.914, 6.484], [3.258, 1.998, 5.495], [0.169, 10.22, 9.742], [4.036, 10.543, 17.347], [6.032, 2.081, 9.861], [6.294, 6.026, 12.224], [1.929, 9.28, 15.196], [2.073, 2.758, 8.419], [5.586, 5.747, 18.232], [3.793, 9.538, 20.786], [10.805, 1.604, 18.404], [8.848, 5.689, 18.595], [2.041, 8.423, 21.072], [3.789, 8.012, 16.91], [8.293, 10.3, 15.603], [10.742, 5.502, 16.939], [1.066, 0.327, 13.018], [2.421, 5.61, 18.187], [2.008, 4.987, 15.087], [10.019, 2.278, 11.813], [3.656, 1.724, 18.448], [2.01, 9.409, 17.21], [5.496, 2.495, 18.923], [10.792, 0.51, 22.174], [9.04, 4.608, 22.601], [5.539, 4.607, 22.608], [7.743, 2.829, 16.881], [9.043, 1.802, 22.55], [2.044, 9.862, 22.598], [6.854, 10.406, 17.767], [7.544, 7.911, 16.854], [4.69, 3.887, 14.563], [10.791, 9.538, 20.785], [9.04, 9.86, 22.6], [5.541, 7.05, 22.551], [3.793, 5.758, 22.177], [10.788, 1.76, 20.59], [3.793, 0.507, 22.177], [2.038, 7.052, 22.543], [3.488, 1.388, 14.5], [2.037, 1.803, 22.547], [8.931, 9.606, 17.416], [1.938, 4.216, 16.841], [8.405, 5.52, 15.788], [7.292, 0.508, 22.177], [3.794, 4.288, 20.786], [9.04, 3.172, 21.075], [2.004, 8.121, 18.904], [7.287, 4.289, 20.787], [3.793, 1.761, 20.595], [5.542, 9.859, 22.604], [10.714, 6.87, 18.44], [7.286, 7.012, 20.595], [5.868, 1.742, 15.484], [7.289, 9.539, 20.785], [2.03, 2.941, 18.887], [10.791, 7.01, 20.59], [9.04, 8.423, 21.074], [7.29, 5.757, 22.179], [6.801, 0.489, 14.323], [6.351, 6.976, 14.885], [7.189, 6.806, 18.589], [9.014, 8.185, 18.994], [5.443, 9.255, 16.862], [2.044, 4.61, 22.6], [3.793, 7.011, 20.593], [5.545, 1.802, 22.553], [3.565, 2.812, 16.695], [9.043, 7.049, 22.544], [9.087, 4.181, 17.252], [3.918, 6.824, 18.511], [10.792, 4.286, 20.785], [5.541, 8.421, 21.076], [2.043, 3.172, 21.073], [10.792, 5.758, 22.174], [10.757, 2.989, 16.872], [7.335, 1.747, 18.439], [5.449, 9.634, 14.865], [5.54, 3.171, 21.077], [7.29, 1.763, 20.593], [9.086, 0.544, 18.75], [10.662, 8.277, 17.074], [1.959, 0.439, 18.586], [3.286, 9.968, 13.626], [9.175, 7.704, 14.7], [4.866, 5.851, 13.795], [10.489, 5.739, 14.479], [9.118, 3.024, 18.998], [5.592, 8.244, 18.901], [10.255, 9.868, 14.566]]}, "notes_on_the_results": {"known_limit": "Where our DFT code holds a lanthanide's 4f shell in the core, it uses pslibrary's PAW files with an added f projector. That projector was set by agreement with VASP, so a repeat in VASP isn't wholly independent. "}, "run_times": ["melt and quench of 2 cells with the learned potential PET-MAD, 64 runs (154 atoms): 2,703 to 4,880 s each on 4 vCPUs (AMD EPYC).", "r²SCAN relaxation in VASP, 128 runs (154 atoms): 825 to 3,685 s each on 16 vCPUs (AMD EPYC, Intel Xeon).", "HSE06 single point in VASP, 4 runs (154 atoms): 1,452 to 1,565 s each on 16 vCPUs (AMD EPYC)."]}